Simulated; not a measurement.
{"formula": "CrGeIrO6", "space_group": "P4_2nm", "property": "Bader charges", "method": {"name": "r²SCAN+U (U = 1 eV on Cr), with Bader's analysis of the density", "program": "our DFT code", "known_error": "In our tests on over 100 crystals, our DFT code's and VASP's mean charges of an element differed by 0.01 e in the median, and by about 0.3 e at most, in perchlorates, where our DFT code's match a calculation with all the electrons."}, "notes": ["A Bader charge is not an oxidation state: in a salt it's usually smaller, and in an alloy it also counts how the atoms share the space.", "Our own script averages the atoms' charges, and gives any maximum of the density on a bond between two like atoms of a non-metal or metalloid to those atoms.", "The values leave out spin–orbit coupling.", "The remaining notes are on the crystal's structure and ground state.", "The ground state's two gaps alone don't show whether spin–orbit coupling has inverted the bands.", "The magnetic orders were compared without spin–orbit coupling, which is strong on Ir, and can change which is lowest.", "r²SCAN+U can choose the wrong magnetic order, or give one to a crystal that really has none."], "caution": "The crystal's structure or ground state is in some doubt; see the notes after the results.", "structure": {"cell": {"a": 4.46, "c": 9.004}, "sites": [["Cr", "2a", 0, 0, 0], ["Ge", "2a", 0, 0, 0.3317], ["Ir", "2a", 0, 0, 0.6654], ["O", "4c", 0.192, 0.192, 0.4948], ["O", "4c", 0.192, 0.192, 0.1698], ["O", "4c", 0.1992, 0.1992, 0.8352]], "relaxed_in": "r²SCAN+U (U = 1 eV on Cr)", "starting_structure": "a calculated one from the Alexandria database"}, "values": {"mean_charges_e": {"Cr": 1.98, "Ge": 2.55, "Ir": 2.06, "O": -1.1}, "mean_basin_volumes_Å3": {"Cr": 7.3, "Ge": 6.2, "Ir": 11.3, "O": 10.8}}, "ground_state": {"method": "r²SCAN+U", "program": "our DFT code", "energy_above_hull_meV_per_atom": 18, "magnetic_order": "ferrimagnetic"}, "notes_on_the_results": {"notes": ["The remaining notes are on the crystal's structure and ground state.", "The crystal has moments on Ir, which has no U, and in our tests on such compounds so narrow a gap in r²SCAN+U was typically a seventh of HSE06's."]}, "run_times": {"this_property": ["Our DFT code, r²SCAN+U single point with Bader charges (18 atoms, 512 k-points, spin-polarised): 47 s on 16 vCPUs (AMD EPYC)."]}}